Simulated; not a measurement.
{"material": "P4/mmm CuAu(001) on Pbam PbZrO₃(001)", "family": "metals on semiconductors and insulators", "design": {"substrate": "PbZrO3", "film": "CuAu", "fit": 1}, "method": "One abrupt interface between two stoichiometric slabs in vacuum, at 0 K, with the film strained to the substrate. Indices are on the axes of each space group's standard setting. Each crystal was relaxed beforehand in r²SCAN+rVV10 in VASP. The learned potential PET-MAD ranked its faces and endings, and with D3 chose the arrangement, and but for magnetic metals and some other magnets set the film's thinning and inner displacements and each slab's far face, which DFT holds as they are. r²SCAN+rVV10 in our DFT code (PAW, 480 eV, dipole correction) relaxed up to 6 Å on each side of the interface, and the same atoms of each slab alone, for up to three pairs of endings. The values are those of the pair with the highest work of separation less the cost of its two cuts, which is the potential's less what the bare slabs gain in DFT. Band edges are those of the unstrained bulk crystals in HSE06, plus any spin–orbit shift from r²SCAN in VASP, lined up by the atoms' potentials in each slab's middle, and followed to the interface along any field there.", "check_against_measurements": {"summary": "The barriers were compared with published measurements on 249 pairs, whatever face was measured and with a pair's two barriers related by its measured gap, and were 0.45 eV off for electrons and 0.53 for holes (root mean square), with the largest misses on wide gaps. Their differences between two substrates under one metal beat predicting none, though for electrons only narrowly without the gaps of over 5 eV, but those between two metals on one substrate didn't: they were 0.44 eV off against 0.38, though 70% of those measured at 0.2 eV or more had the right sign. The works were compared with those of 62 pairs, mostly from liquid drops on ceramics or glass and then raised by 28% (the median by which the solid metals' calculated surface energies exceed their liquids' measured surface tensions), and were 0.76 J/m² too high on average, most of all on nitrides, SiC and diamond, and their differences were worse than predicting none (1.04 against 0.54 J/m²). The dipole is unchecked. Where two metals' barriers were calculated to differ by 0.65 eV or more, the measured difference was typically a third of that, so a ranking of metals is the calculation's, and may not hold in real contacts. The 25 electron barriers that were calculated at 0.6 eV or less, with 1.5 eV or more for holes, were 0.5 eV too low on average. About a fifth of the library was added after this comparison: most of its magnets, ordered alloys and semimetals, every crystal of over 24 atoms, and those with Pr, Nd or a noble gas. Eleven electron barriers with those metals, seven of them Cr's, were then 0.77 eV off, or 0.43 without Cr on BN, which was 2.2 eV too low. Three more were stopped unfinished.", "properties": {"electron barrier": {"bar": "missed, with an error in a change of substrate of 0.63 eV, against a bar of 0.40 and 1.31 for predicting no change", "least_change_taken_as_resolved": "0.65 eV"}, "hole barrier": {"bar": "missed, with an error in a change of substrate of 0.80 eV, against a bar of 0.40 and 1.71 for predicting no change", "least_change_taken_as_resolved": "0.8 eV"}}, "failed": {"a barrier's change between two metals on one substrate": "an error of 0.44 eV, against a bar of 0.40 and 0.38 for predicting no change", "work of separation": "an error in a change of 1.04 J/m², against a bar of 0.45 and 0.54 for predicting no change"}}, "warnings": ["Only those faces of PbZrO₃ that have small cells were tried, so it may have one of lower energy.", "Nothing tests how far the two crystals would react in time, or whether this interface could be grown. Other faces, endings or oxygen contents can give very different values."], "caution": "Some of these results are doubtful; see the notes after them.", "substrate": {"formula": "PbZrO3", "space_group": "Pbam", "face": "(001)", "cells_in_the_ending": 1, "outer_planes_before_relaxing": "O₄, Zr₄O₄ at 0.5 Å, Pb₄O₄ at 2.4 Å", "on_the_relaxed_bare_face": "each element's outermost atom lies at a depth of 0.0 Å for O, 0.4 Å for Zr and 2.2 Å for Pb", "hse06_gap_eV": 3.53, "r2scan_rvv10_gap_without_spin_orbit_coupling_eV": 3.12, "spin_orbit_coupling_included": true, "bare_ionisation_energy_eV": 5.81, "bare_electron_affinity_eV": 2.28}, "film": {"formula": "CuAu", "space_group": "P4/mmm", "face": "(001)", "cells_in_the_ending": 1, "outer_planes_before_relaxing": "Cu, Au at 1.7 Å", "on_the_relaxed_bare_face": "each element's outermost atom lies at a depth of 0.0 Å for Cu and 1.3 Å for Au", "note": "The lattice lengths are the unstrained crystal's, and the bare levels the strained film's.", "bare_work_function_eV": 4.41}, "fit": "8 cells of CuAu(001) on 1 of PbZrO₃(001), with [100] along [100], in 69.4 Å² and 184 atoms; the film is strained by +1.8% and +1.5% in the plane and −3.3% along its normal", "values": {"electron_barrier_eV": 0.56, "hole_barrier_eV": 2.97, "work_of_separation_J_per_m2": 1.78, "shortest_distance_across_A": 1.95, "interface_dipole_eV": 1.56}, "standard_errors": {"work_of_separation_J_per_m2": 0.01, "electron_barrier_eV": 0.05, "hole_barrier_eV": 0.05, "interface_dipole_eV": 0.08, "shortest_distance_across_A": 0.01}, "definitions": {"electron_barrier_eV": "The substrate's conduction edge less the Fermi level.", "hole_barrier_eV": "The Fermi level less the substrate's valence edge.", "work_of_separation_J_per_m2": "The energy to part the interface into two relaxed slabs, with the film still strained.", "shortest_distance_across_A": "The shortest distance between an atom of the substrate and one of the film.", "interface_dipole_eV": "How far joining raises the film's levels against the substrate's, from where a common vacuum level puts them.", "standard_errors": "Rough allowances for tied endings, a field in a slab, charge in r²SCAN's bands or a semimetal's gap on the k-mesh. They aren't statistical, and leave out the method's own error."}, "search": ["the learned potential PET-MAD, with D3's dispersion, relaxed 48 placings of 6 pairs of endings, and has a work of separation of 2.02 J/m² for this one", "PbZrO₃ ends, before relaxing and in one cell of its face, in O₄, Zr₄O₄ at 0.5 Å, Pb₄O₄ at 2.4 Å", "CuAu ends, before relaxing and in one cell of its face, in Cu, Au at 1.7 Å"], "other_endings": ["in the same DFT with PbZrO₃ ending in Zr₄O₄, O₄ at 0.5 Å, Pb₄O₄ at 2.3 Å, which ranks 0.02 J/m² behind: electron barrier 0.47 eV, hole barrier 3.07 eV, dipole +1.71 eV and work of separation 1.77 J/m², with a bare ionisation energy of 5.76 eV for PbZrO₃ and Cu–O nearest across (its joined cell's furthest atom, of O, moved 0.27 Å)", "in the same DFT with PbZrO₃ ending in Pb₄O₄, Zr₄O₄ at 1.9 Å, O₄ at 2.3 Å, which ranks 0.62 J/m² behind: electron barrier 0.89 eV, hole barrier 2.65 eV, dipole +1.68 eV and work of separation 1.16 J/m², with a bare ionisation energy of 5.37 eV for PbZrO₃ and Cu–O nearest across (its joined cell's furthest atom, of Cu, moved 0.31 Å)", "another pair of endings ties with the first, in this ranking or in the potential's alone, so its values could have come first"], "bonding": "shortest distance across 1.95 Å (Cu–O, the film's atom first); contacts within 1.17 times their covalent radii and 0.7 Å of both atoms' shortest: Cu–O 11.5 per nm² at 1.95–2.09 Å, Au–Zr 5.8 per nm² at 3.53–3.57 Å", "structure": {"cell_A": [[5.88, 0.0, 0.0], [0.0, 11.804, 0.0], [0.0, 0.0, 50.4]], "symbols": "Pb Pb Pb Pb O O O O O O O O Zr Zr Zr Zr O O O O Pb Pb Pb Pb O O O O O O O O Zr Zr Zr Zr O O O O Pb Pb Pb Pb O O O O O O O O Zr Zr Zr Zr O O O O Pb Pb Pb Pb O O O O O O O O Zr Zr Zr Zr O O O O Pb Pb Pb Pb O O O O O O O O Zr Zr Zr Zr O O O O Pb Pb Pb Pb O O O O O O O O Zr Zr Zr Zr O O O O Au Cu Au Cu Au Cu Au Cu Au Cu Au Cu Au Cu Au Cu Au Cu Au Cu Au Cu Au Cu Au Cu Au Cu Au Cu Au Cu Au Cu Au Cu Au Cu Au Cu Au Cu Au Cu Au Cu Au Cu Au Cu Au Cu Au Cu Au Cu Au Cu Au Cu Au Cu Au Cu", "substrate_atoms": 120, "positions_from_the_learned_potential_A": [[0.82, 1.59, 7.08], [4.79, 10.03, 7.42], [3.76, 4.32, 7.08], [1.85, 7.67, 7.42], [1.24, 9.85, 7.38], [4.61, 2.26, 7.55], [4.18, 7.85, 7.39], [1.67, 3.64, 7.55], [0.28, 0.32, 8.97], [3.23, 5.58, 8.98], [0.26, 6.09, 9.22], [3.19, 11.62, 9.21], [4.49, 7.27, 9.35], [1.43, 4.41, 9.48], [4.36, 1.49, 9.48], [1.54, 10.44, 9.35], [5.47, 9.19, 9.49], [0.03, 3.01, 9.99], [2.97, 2.89, 9.99], [2.53, 8.52, 9.49], [1.24, 1.54, 11.47], [4.63, 10.25, 11.48], [4.18, 4.36, 11.47], [1.69, 7.46, 11.48], [1.18, 10.56, 11.41], [4.71, 1.02, 11.49], [4.12, 7.15, 11.41], [1.77, 4.88, 11.49], [0.18, 2.82, 13.26], [5.7, 8.99, 13.26], [2.76, 8.72, 13.26], [3.12, 3.09, 13.26], [1.42, 4.43, 13.52], [4.46, 7.37, 13.52], [1.52, 10.34, 13.52], [4.36, 1.47, 13.52], [0.0, 5.9, 13.7], [2.94, 0.0, 13.7], [0.0, 0.0, 13.91], [2.94, 5.9, 13.91], [1.19, 1.45, 15.57], [4.69, 10.35, 15.57], [4.13, 4.45, 15.57], [1.75, 7.35, 15.57], [1.32, 9.95, 15.57], [4.56, 1.86, 15.57], [4.26, 7.76, 15.57], [1.62, 4.04, 15.57], [0.0, 0.0, 17.22], [2.94, 5.9, 17.22], [0.0, 5.9, 17.43], [2.94, 0.0, 17.43], [4.46, 7.37, 17.61], [1.42, 4.43, 17.61], [4.36, 1.47, 17.61], [1.52, 10.34, 17.61], [5.7, 8.99, 17.88], [0.18, 2.82, 17.88], [3.12, 3.09, 17.88], [2.76, 8.72, 17.88], [1.23, 1.52, 19.66], [4.65, 10.28, 19.66], [4.17, 4.38, 19.66], [1.71, 7.42, 19.66], [1.18, 10.69, 19.66], [4.7, 1.11, 19.66], [4.12, 7.01, 19.66], [1.76, 4.79, 19.66], [0.18, 2.82, 21.45], [5.7, 8.99, 21.45], [2.76, 8.72, 21.45], [3.12, 3.09, 21.45], [1.42, 4.43, 21.71], [4.46, 7.37, 21.71], [1.52, 10.34, 21.71], [4.36, 1.47, 21.71], [0.0, 5.9, 21.89], [2.94, 0.0, 21.89], [0.0, 0.0, 22.1], [2.94, 5.9, 22.1], [1.19, 1.45, 23.76], [4.69, 10.35, 23.76], [4.13, 4.45, 23.76], [1.75, 7.35, 23.76], [1.32, 9.95, 23.76], [4.56, 1.86, 23.76], [4.26, 7.76, 23.76], [1.62, 4.04, 23.76], [0.0, 0.0, 25.42], [2.94, 5.9, 25.42], [5.88, 5.9, 25.69], [2.94, 11.8, 25.69], [4.46, 7.39, 25.78], [1.42, 4.42, 25.79], [4.35, 1.49, 25.78], [1.52, 10.32, 25.79], [5.69, 9.0, 26.07], [0.19, 2.81, 26.07], [3.12, 3.09, 26.07], [2.75, 8.71, 26.07], [1.23, 1.52, 27.88], [4.65, 10.3, 27.89], [4.17, 4.4, 27.89], [1.71, 7.42, 27.89], [1.22, 10.59, 27.86], [4.66, 1.2, 27.86], [4.16, 7.11, 27.86], [1.72, 4.69, 27.86], [0.08, 2.9, 29.75], [5.81, 8.9, 29.75], [2.87, 8.8, 29.75], [3.01, 3.0, 29.75], [1.46, 4.46, 29.88], [4.43, 7.35, 29.88], [1.48, 10.36, 29.88], [4.4, 1.44, 29.87], [5.88, 5.9, 29.9], [2.94, 11.8, 29.9], [5.88, 11.8, 29.98], [2.94, 5.9, 29.98], [4.41, 7.38, 43.32], [2.94, 8.85, 41.72], [4.41, 7.38, 40.05], [2.94, 8.85, 38.4], [4.41, 7.38, 36.74], [2.94, 8.85, 35.12], [4.42, 7.4, 33.42], [2.92, 8.81, 31.8], [4.41, 4.42, 43.32], [2.94, 5.9, 41.72], [4.41, 4.43, 40.05], [2.94, 5.9, 38.4], [4.41, 4.43, 36.74], [2.94, 5.9, 35.08], [4.42, 4.41, 33.49], [2.94, 5.91, 31.91], [4.41, 1.47, 43.32], [2.94, 2.95, 41.72], [4.41, 1.48, 40.05], [2.94, 2.95, 38.4], [4.41, 1.47, 36.74], [2.94, 2.96, 35.11], [4.41, 1.5, 33.43], [2.98, 2.96, 31.8], [4.41, 10.33, 43.32], [2.94, 11.8, 41.72], [4.41, 10.33, 40.05], [2.94, 11.8, 38.4], [4.41, 10.33, 36.74], [2.94, 11.8, 35.09], [4.4, 10.31, 33.49], [2.95, 0.01, 31.88], [1.47, 7.38, 43.32], [0.0, 8.85, 41.72], [1.47, 7.38, 40.05], [0.0, 8.85, 38.4], [1.47, 7.38, 36.74], [0.0, 8.86, 35.12], [1.46, 7.4, 33.5], [5.87, 8.87, 31.8], [1.47, 4.42, 43.32], [0.0, 5.9, 41.72], [1.47, 4.43, 40.05], [0.0, 5.9, 38.4], [1.47, 4.43, 36.74], [0.0, 5.9, 35.09], [1.47, 4.4, 33.4], [0.0, 5.91, 31.88], [1.47, 1.47, 43.32], [0.0, 2.95, 41.72], [1.47, 1.48, 40.05], [0.0, 2.95, 38.4], [1.47, 1.47, 36.74], [0.01, 2.95, 35.12], [1.48, 1.5, 33.49], [0.0, 2.92, 31.8], [1.47, 10.33, 43.32], [0.0, 11.8, 41.72], [1.47, 10.33, 40.05], [0.0, 11.8, 38.4], [1.47, 10.33, 36.74], [0.0, 11.8, 35.08], [1.48, 10.3, 33.4], [5.88, 0.0, 31.92]], "relaxed_positions_A": [[0.82, 1.59, 7.08], [4.79, 10.03, 7.42], [3.76, 4.32, 7.08], [1.85, 7.67, 7.42], [1.24, 9.85, 7.38], [4.61, 2.26, 7.55], [4.18, 7.85, 7.39], [1.67, 3.64, 7.55], [0.28, 0.32, 8.97], [3.23, 5.58, 8.98], [0.26, 6.09, 9.22], [3.19, 11.62, 9.21], [4.49, 7.27, 9.35], [1.43, 4.41, 9.48], [4.36, 1.49, 9.48], [1.54, 10.44, 9.35], [5.47, 9.19, 9.49], [0.03, 3.01, 9.99], [2.97, 2.89, 9.99], [2.53, 8.52, 9.49], [1.24, 1.54, 11.47], [4.63, 10.25, 11.48], [4.18, 4.36, 11.47], [1.69, 7.46, 11.48], [1.18, 10.56, 11.41], [4.71, 1.02, 11.49], [4.12, 7.15, 11.41], [1.77, 4.88, 11.49], [0.18, 2.82, 13.26], [5.7, 8.99, 13.26], [2.76, 8.72, 13.26], [3.12, 3.09, 13.26], [1.42, 4.43, 13.52], [4.46, 7.37, 13.52], [1.52, 10.34, 13.52], [4.36, 1.47, 13.52], [0.0, 5.9, 13.7], [2.94, 0.0, 13.7], [0.0, 0.0, 13.91], [2.94, 5.9, 13.91], [1.19, 1.45, 15.57], [4.69, 10.35, 15.57], [4.13, 4.45, 15.57], [1.75, 7.35, 15.57], [1.32, 9.95, 15.57], [4.56, 1.86, 15.57], [4.26, 7.76, 15.57], [1.62, 4.04, 15.57], [0.0, 0.0, 17.22], [2.94, 5.9, 17.22], [0.0, 5.9, 17.43], [2.94, 0.0, 17.43], [4.46, 7.37, 17.61], [1.42, 4.43, 17.61], [4.36, 1.47, 17.61], [1.52, 10.34, 17.61], [5.7, 8.99, 17.88], [0.18, 2.82, 17.88], [3.12, 3.09, 17.88], [2.76, 8.72, 17.88], [1.23, 1.52, 19.66], [4.65, 10.28, 19.66], [4.17, 4.38, 19.66], [1.71, 7.42, 19.66], [1.18, 10.69, 19.66], [4.7, 1.11, 19.66], [4.12, 7.01, 19.66], [1.76, 4.79, 19.66], [0.18, 2.82, 21.45], [5.7, 8.99, 21.45], [2.76, 8.72, 21.45], [3.12, 3.09, 21.45], [1.42, 4.43, 21.71], [4.46, 7.37, 21.71], [1.52, 10.34, 21.71], [4.36, 1.47, 21.71], [0.0, 5.9, 21.89], [2.94, 0.0, 21.89], [0.0, 0.0, 22.1], [2.94, 5.9, 22.1], [1.19, 1.45, 23.76], [4.69, 10.35, 23.76], [4.13, 4.45, 23.76], [1.75, 7.35, 23.76], [1.32, 9.95, 23.76], [4.56, 1.86, 23.76], [4.26, 7.76, 23.76], [1.62, 4.04, 23.76], [0.0, 0.0, 25.42], [2.94, 5.9, 25.42], [5.88, 5.9, 25.67], [2.94, 11.81, 25.67], [4.46, 7.39, 25.79], [1.42, 4.42, 25.8], [4.36, 1.48, 25.79], [1.52, 10.32, 25.8], [5.68, 9.01, 26.06], [0.2, 2.8, 26.06], [3.14, 3.1, 26.06], [2.74, 8.7, 26.06], [1.24, 1.5, 27.92], [4.65, 10.31, 27.92], [4.18, 4.41, 27.92], [1.7, 7.4, 27.92], [1.21, 10.62, 27.86], [4.67, 1.18, 27.85], [4.15, 7.08, 27.85], [1.73, 4.72, 27.86], [0.08, 2.9, 29.75], [5.8, 8.9, 29.76], [2.86, 8.8, 29.75], [3.02, 3.0, 29.76], [1.46, 4.46, 29.89], [4.42, 7.35, 29.88], [1.48, 10.36, 29.89], [4.4, 1.44, 29.88], [5.88, 5.9, 29.92], [2.94, 11.8, 29.93], [5.88, 11.8, 30.0], [2.94, 5.9, 29.99], [4.41, 7.38, 43.38], [2.94, 8.85, 41.78], [4.41, 7.38, 40.11], [2.94, 8.85, 38.46], [4.41, 7.38, 36.81], [2.94, 8.85, 35.17], [4.42, 7.41, 33.44], [2.93, 8.82, 31.85], [4.41, 4.43, 43.38], [2.94, 5.9, 41.78], [4.41, 4.43, 40.11], [2.94, 5.9, 38.46], [4.41, 4.43, 36.81], [2.94, 5.9, 35.13], [4.42, 4.41, 33.55], [2.94, 5.91, 31.95], [4.41, 1.47, 43.38], [2.94, 2.95, 41.78], [4.41, 1.48, 40.11], [2.94, 2.95, 38.46], [4.41, 1.48, 36.81], [2.94, 2.96, 35.17], [4.41, 1.5, 33.45], [2.97, 2.97, 31.85], [4.41, 10.33, 43.38], [2.94, 11.8, 41.78], [4.41, 10.33, 40.11], [2.94, 11.81, 38.46], [4.41, 10.33, 36.81], [2.94, 11.8, 35.15], [4.4, 10.31, 33.55], [2.95, 0.01, 31.92], [1.47, 7.38, 43.38], [0.0, 8.85, 41.78], [1.47, 7.38, 40.11], [0.0, 8.85, 38.46], [1.47, 7.38, 36.81], [0.0, 8.86, 35.17], [1.46, 7.39, 33.55], [5.86, 8.87, 31.85], [1.47, 4.43, 43.38], [0.0, 5.9, 41.78], [1.47, 4.43, 40.11], [0.0, 5.9, 38.46], [1.47, 4.43, 36.81], [0.0, 5.9, 35.15], [1.47, 4.4, 33.42], [-0.0, 5.91, 31.92], [1.47, 1.47, 43.38], [0.0, 2.95, 41.78], [1.47, 1.48, 40.11], [0.0, 2.95, 38.46], [1.47, 1.48, 36.81], [0.01, 2.95, 35.17], [1.48, 1.49, 33.55], [0.0, 2.92, 31.85], [1.47, 10.33, 43.38], [0.0, 11.8, 41.78], [1.47, 10.33, 40.11], [0.0, 11.81, 38.46], [1.47, 10.33, 36.81], [0.0, 11.8, 35.13], [1.48, 10.3, 33.42], [5.87, 0.01, 31.95]], "largest_force_eV_per_A": 0.009}, "notes_on_the_results": {"known_limit": "Against measurements of liquid metals on crystals with a gap, this method's works of separation did worse than predicting no change. They are those of ideal, clean faces, and can be many times the measured ones, above all on diamond, SiC and nitrides. ", "warnings": ["The calculated cell of CuAu differs in shape from its measured one by over 5%, so the fit and the strains may not be the real crystal's."]}, "run_times": ["structure search with the learned potential PET-MAD and D3 (184 atoms): 512 s on 16 vCPUs (AMD EPYC).", "r²SCAN+rVV10 potentials and edges of a bulk crystal in our DFT code (40 atoms): 16 s on 16 vCPUs (Intel Xeon).", "HSE06 band edges of a bulk crystal in our DFT code (40 atoms): 50 s on 60 vCPUs (AMD EPYC).", "r²SCAN+rVV10 relaxation of a slab in our DFT code, 7 runs (64 to 184 atoms): 151 to 2,666 s each on 16 vCPUs (Intel Xeon).", "r²SCAN+rVV10 single point of a slab in our DFT code, 3 runs (184 atoms): 586 to 1,129 s each on 60 vCPUs (Intel Xeon).", "r²SCAN+rVV10 single point of a slab in our DFT code, 4 runs (64 to 120 atoms): 152 to 408 s each on 16 vCPUs (AMD EPYC, Intel Xeon)."]}